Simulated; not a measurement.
{"formula": "LaMgPt2Ge2", "space_group": "P-3m1", "property": "electric field gradients and quadrupole couplings", "method": {"name": "r²SCAN", "program": "dft", "known_error": "These runs use's own PAW data, which differ from the ground state's."}, "notes": ["The gradients are for atoms at rest. Vzz is the tensor's principal value of largest size. A coupling is the size of eQVzz/h, for the isotope's tabulated quadrupole moment Q (Stone, IAEA, INDC(NDS)-0833, 2021).", "Spin–orbit coupling is left out, which can move the gradients at and beside Pt. In our tests it moved some heavy elements' by next to nothing, and Bi's in Bi₂Se₃ by over half.", "We haven't compared a gradient at Pt with measurement, so the known error doesn't cover it."], "caution": "Some of these results are doubtful; see the notes after them.", "values": {"sites": {"La": {"Vzz_1e21_V_per_m2": -2.75, "asymmetry": 0.0, "isotope": "139La", "quadrupole_coupling_size_MHz": 13.7, "highest_NQR_line_MHz": 2.94}, "Mg": {"Vzz_1e21_V_per_m2": 0.74, "asymmetry": 0.0, "isotope": "25Mg", "quadrupole_coupling_size_MHz": 3.55, "highest_NQR_line_MHz": 1.07}, "Pt": {"Vzz_1e21_V_per_m2": 16.4, "asymmetry": 0.0, "Vzz_axis": "along c (towards a neighbouring Ge)"}, "Ge": {"Vzz_1e21_V_per_m2": 8.32, "asymmetry": 0.0, "isotope": "73Ge", "quadrupole_coupling_size_MHz": 39.4, "highest_NQR_line_MHz": 6.57}}}, "structure": {"cell": {"a": 4.355, "c": 7.127}, "sites": [["La", "1a", 0, 0, 0], ["Mg", "1b", 0, 0, 0.5], ["Pt", "2d", "1/3", "2/3", 0.3122], ["Ge", "2d", "1/3", "2/3", 0.7071]], "relaxed_in": "r²SCAN", "starting_structure": "a calculated one from the Alexandria database"}, "ground_state": {"method": "r²SCAN", "program": "dft", "energy_above_hull_meV_per_atom": 26, "magnetic_order": "none"}, "notes_on_the_results": {"notes": ["By Löwdin's projections in the DFT code, Pt's d orbitals hold 9.08 electrons, and dxy + dx²−y² − (dxz + dyz)/2 − dz² is −0.04, with z along the axis of Vzz. These counts move charge from anions to cations, so they compare only between sites with like neighbours, and to about 0.03 electron. A positive imbalance makes Vzz more positive, but uneven p orbitals, which aren't counted, often outweigh it.", "The gradient at Pt is what is left of large parts that cancel.", "At La, Mg and Ge, a coarser mesh of k-points may change the gradient by up to a quarter, or by 0.04 × 10²¹ V/m² where it is small."]}, "run_times": {"this_property": ["r²SCAN single point with electric field gradients (6 atoms, 3,600 k-points): 64 s on 4 vCPUs (Intel Xeon).", "r²SCAN single point with electric field gradients on a coarser k-mesh as a check (6 atoms, 1,944 k-points): 71 s on 4 vCPUs (Intel Xeon).", "r²SCAN single point (6 atoms, 972 k-points): 21 s on 4 vCPUs (AMD EPYC).", "Together these used 10 vCPU-minutes."]}}